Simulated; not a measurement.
{"formula": "Co2B", "space_group": "I4/mcm", "property": "relaxed structure and ground state", "method": {"name": "HSEsol", "program": "dft", "in_general": "The crystal is relaxed with density functional theory in a plane-wave PAW code, using HSEsol, a hybrid of PBEsol with a quarter of exact exchange at short range, with spin. DFT starts from a learned potential's guess (PET-MAD or PET-OMat) where that lies near the starting structure, and from the starting structure too where the guess goes far. A few collinear magnetic orders are tried wherever a moment survives, and the relaxation keeps the starting symmetry unless such an order lowers it. All this is at 0 K, for perfectly ordered crystals, without zero-point energy, spin–orbit coupling, a Hubbard U or long-range dispersion forces. Here r²SCAN relaxes each crystal first and searches its magnetic orders. HSEsol then relaxes it again on a coarser k-mesh, and its energy is corrected to the usual mesh by the change that r²SCAN shows between the two. In HSE06, where we tested it, that leaves an error of about 2 meV per atom in an insulator, and up to 20 in a metal. Where both functionals give a crystal no moments and a gap of over 0.15 eV, and r²SCAN shows that the coarser mesh displaces its structure, that is corrected in the same way.", "caveats": ["In a magnetic alloy or element, HSEsol has several states of the d orbitals, and one of lower symmetry may lie below this one. In our tests in HSE06 one did in four of eight such metals, by 0.04 to 0.21 eV per atom.", "The hcp Co that was compared keeps the crystal's symmetry. In our tests in HSE06, a state of its d orbitals with lower symmetry lay up to 0.11 eV per atom below that, though still above fcc Co.", "HSEsol keeps HSE06's screening length, which HSE06's authors chose partly by its agreement with 13 solids' measured band gaps."]}, "notes": ["HSEsol began from r²SCAN's result, and ran on a coarser k-mesh. Its energy is corrected to the usual mesh by the change that r²SCAN shows between the two, which in a metal leaves it uncertain by 5 to 20 meV per atom.", "The hcp Co that was compared keeps the crystal's symmetry. In our tests in HSE06, a state of its d orbitals with lower symmetry lay up to 0.11 eV per atom below that, though still above fcc Co."], "structure": {"cell": {"a": 4.873, "c": 4.269}, "sites": [["Co", "8h", 0.1699, 0.6699, 0], ["B", "4a", 0, 0, 0.25]], "relaxed_in": "HSEsol", "starting_structure": "a measured one from the Crystallography Open Database", "before_relaxation": {"space_group": "I4/mcm", "cell": {"a": 5.016, "c": 4.22}, "sites": [["Co", "8h", 0.1663, 0.6663, 0], ["B", "4a", 0, 0, 0.25]]}}, "values": {"volume_Å3_per_atom": 8.45, "density_g_per_cm3": 8.43, "formation_energy_eV_per_atom": -0.086, "band_gap_eV": 0.0, "magnetic_order": "ferromagnetic", "net_spin_moment_μB_per_formula_unit": 2.89, "largest_atomic_spin_moment_μB": 1.62}, "measured": ["Measured at an unlisted temperature: a = 5.016 Å and c = 4.220 Å (Anisotropy in single-crystal refractory compounds, Proceedings of an international symposium 1, 3, 1968; COD 1511063). The relaxed volume is 4.5% smaller. In the measured cell, the relaxed fractional coordinates put every atom within 0.03 Å of its measured place."], "notes_on_the_results": {"notes": ["Relaxed Co₂B: space group I4/mcm, 6 atoms in the primitive cell, 8.45 Å³ per atom, 8.43 g/cm³", "Neighbours: Co has 4 B at 2.10 Å and 11 Co at 2.34 to 2.70 Å. B has 8 Co at 2.10 Å and 2 B at 2.13 Å.", "Formation energy: −0.086 eV per atom, from ferromagnetic fcc Co (space group Fm-3m; HSEsol puts this form 172 meV per atom lower than hcp Co) and α-rhombohedral B (space group R-3m).", "Magnetism: ferromagnetic, with a net moment of 2.89 μB per formula unit (μ₀M = 1.331 T). The moments within atomic spheres, whose radii are about 0.4 of each atom's shortest bond and so grow with it, are Co 1.62, B −0.11 μB. This order is the lowest that a search in r²SCAN found from ten collinear starts. In r²SCAN itself, the best order with opposed spins lies 46 meV per Co above parallel spins.", "A second start, with a U on the open shells, didn't converge in at least one of the states that were compared. So a lower state may have been missed, which can lie 0.2 eV per atom below this one. In a magnetic alloy or element, HSEsol has several states of the d orbitals, and one of lower symmetry may lie below this one. In our tests in HSE06 one did in four of eight such metals, by 0.04 to 0.21 eV per atom.", "r²SCAN had relaxed the crystal to 8.59 Å³ per atom.", "Band gap (HSEsol): none, so it is a metal."]}, "run_times": {"this_calculation": ["r²SCAN single point, 14 runs: from 4 s (6 atoms, 576 k-points, light settings) to 34 s (12 atoms, 864 k-points, spin-polarised) on 4 vCPUs, summing to 3.2 min.", "r²SCAN relaxation, 4 runs (spin-polarised): from 14 s (6 atoms, 9×9×9 k-mesh, 6 steps) to 48 s (24 atoms, 192 k-points, 7 steps) on 4 vCPUs (Intel Xeon 6975P-C), summing to 1.8 min.", "r²SCAN relaxation (12 atoms, 360 k-points, spin-polarised, 8 steps): 17 s on 16 vCPUs (Intel Xeon Platinum 8375C).", "r²SCAN single point, 2 runs (spin-polarised): 61 s (12 atoms, 108 k-points) and 3.1 min (6 atoms, 576 k-points, light settings) on 4 vCPUs (Intel Xeon).", "r²SCAN single point (12 atoms, 864 k-points, spin-polarised): 42 s on 16 vCPUs (AMD EPYC).", "HSEsol single point, 5 runs (spin-polarised): from 23 s (6 atoms, 6×6×6 k-mesh) to 2.5 min (12 atoms, 108 k-points) on 16 vCPUs, summing to 4.5 min.", "HSEsol single point, with its SCF unconverged, 2 runs (12 atoms, 108 k-points, spin-polarised): 60 s to 1.7 min each on 16 vCPUs (AMD EPYC).", "HSEsol relaxation, 2 runs (spin-polarised): 2.9 min (6 atoms, 6×6×6 k-mesh, 6 steps) and 20 min (12 atoms, 108 k-points, 14 steps) on 16 vCPUs.", "Together these used 8.9 vCPU-hours."]}}